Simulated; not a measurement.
{"formula": "Sc5Ge3", "space_group": "P6_3/mcm", "property": "relaxed structure and ground state", "method": {"name": "r²SCAN+rVV10", "program": "dft", "in_general": "The crystal is relaxed with density functional theory in a plane-wave PAW code, using r²SCAN+rVV10, with spin. That is r²SCAN, a meta-GGA functional, with the nonlocal rVV10 term for dispersion forces. DFT starts from a learned potential's guess (PET-MAD or PET-OMat) where that lies near the starting structure, and from the starting structure too where the guess goes far. A few collinear magnetic orders are tried wherever a moment survives, and the relaxation keeps the starting symmetry unless such an order lowers it. All this is at 0 K, for perfectly ordered crystals, without zero-point energy, spin–orbit coupling or a Hubbard U."}, "structure": {"cell": {"a": 7.918, "c": 5.877}, "sites": [["Sc", "4d", "1/3", "2/3", 0], ["Sc", "6g", 0.2411, 0, 0.25], ["Ge", "6g", 0.6069, 0, 0.25]], "relaxed_in": "r²SCAN+rVV10", "starting_structure": "a calculated one from the Materials Project", "before_relaxation": {"space_group": "P6_3/mcm", "cell": {"a": 7.943, "c": 5.912}, "sites": [["Sc", "4d", "1/3", "2/3", 0], ["Sc", "6g", 0.2408, 0, 0.25], ["Ge", "6g", 0.6067, 0, 0.25]]}}, "values": {"volume_Å3_per_atom": 19.94, "density_g_per_cm3": 4.61, "formation_energy_eV_per_atom": -0.94, "cohesive_energy_eV_per_atom": 5.1, "band_gap_eV": 0.0, "magnetic_order": "none"}, "notes_on_the_results": {"notes": ["Relaxed Sc₅Ge₃: space group P6_3/mcm, 16 atoms in the primitive cell, 19.94 Å³ per atom, 4.61 g/cm³", "Neighbours: Sc1 has 6 Ge at 2.85 Å and 8 Sc (2 at 2.94 and 6 at 3.40 Å). Sc2 has 5 Ge (2 at 2.72, 1 at 2.90 and 2 at 3.18 Å) and 10 Sc (2 at 3.31, 4 at 3.40 and 4 at 3.50 Å). Ge has 9 Sc at 2.72 to 3.18 Å. The shortest Ge–Ge distance is 3.39 Å.", "Formation energy: −0.940 eV per atom, from hcp Sc (space group P6_3/mmc, ferromagnetic in r²SCAN+rVV10, unlike the real metal; the moments lower it by about 40 meV per atom) and Ge (space group Fd-3m).", "Magnetism: no moments. No lower state came from starting with parallel or opposed spins.", "Band gap (r²SCAN+rVV10): none, so it is a metal. The density of states at the Fermi level, averaged over about 0.1 eV, is 0.54 per eV per atom."]}, "run_times": {"this_calculation": ["r²SCAN+rVV10 single point, 7 runs (16 atoms): from 12 s (6×6×6 k-mesh, light settings) to 62 s (441 k-points) on 4 vCPUs, summing to 3.8 min.", "r²SCAN+rVV10 single point, 6 runs (spin-polarised, light settings): from 14 s (16 atoms, 150 k-points) to 44 s (32 atoms, 108 k-points) on 16 vCPUs (AMD EPYC), summing to 2.5 min.", "r²SCAN+rVV10 relaxation (16 atoms, 175 k-points, 4 steps): 24 s on 4 vCPUs (Intel Xeon 6975P-C).", "r²SCAN+rVV10 single point with band energies (16 atoms, 175 k-points, bands at 92 k-points): 22 s on 4 vCPUs (AMD EPYC 9R45).", "Together these used 58 vCPU-minutes."]}}